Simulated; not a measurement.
{"formula": "Cs2TeO3", "space_group": "P321", "property": "Pockels effect", "method": {"name": "r²SCAN perturbation theory for χ⁽²⁾, the Raman tensors and the Born charges, and r²SCAN+rVV10 finite displacements for the vibrations at Γ, in a clamped cell at 0 K and at low optical frequency", "program": "The DFT code, with our own scripts for combining those by Veithen, Gonze and Ghosez's formula", "known_error": "In our tests on ten bulk crystals with gaps over 1.5 eV in r²SCAN, a main entry was typically 16% from the measured one and 0.6 to 1.3 times it, but three or four times off against films of AlN and GaN, and other entries were rougher."}, "notes": ["r is in Voigt's notation, with x along a and z along c. Symmetry gives the entries that aren't listed, and all change sign in the inverted crystal.", "Each largest value is over all polarisations of the light and directions of the field. The field's sense, which isn't given, is the one that makes r positive, and its parts' signs follow that.", "A field E changes the refractive index n by −n³rE/2.", "The values leave out spin–orbit coupling.", "The remaining notes are on the crystal's structure and ground state.", "The gap in r²SCAN+rVV10 is typically 20 to 30% too narrow, by our tests."], "values": {"largest_r_pm_per_V": 2.82, "largest_n3r_pm_per_V": 14.0, "largest_n3r_over_the_permittivity_along_the_field_pm_per_V": 1.67, "of_the_largest_r": {"light_polarised": "at θ = 69° from z and φ = 30° from x", "field": "along b", "electrons_part_pm_per_V": 0.67, "ions_part_pm_per_V": 2.15, "clamped_permittivity_along_the_field": 8.36, "vibrations_that_give_most": [{"frequency_cm-1": 104, "part_pm_per_V": 0.77, "kinetic_energy": "93% on O"}, {"frequency_cm-1": 48, "part_pm_per_V": 0.44, "kinetic_energy": "84% on Cs and 13% on O"}, {"frequency_cm-1": 92, "part_pm_per_V": 0.43, "kinetic_energy": "60% on Cs and 30% on Te"}]}, "r_pm_per_V": {"r11": -2.42, "r41": -1.06}, "electrons_parts_pm_per_V": {"r11": -0.76, "r41": 0.0}, "ions_parts_pm_per_V": {"r11": -1.66, "r41": -1.06}, "refractive_indices_for_light_polarised": {"across c": 1.709, "along c": 1.672}}, "structure": {"cell": {"a": 6.721, "c": 7.867}, "sites": [["Cs", "1a", 0, 0, 0], ["Cs", "1b", 0, 0, 0.5], ["Cs", "2d", "1/3", "2/3", 0.1342], ["Te", "2d", "1/3", "2/3", 0.6573], ["O", "6g", 0.14, 0.3898, 0.7653]], "relaxed_in": "r²SCAN+rVV10", "starting_structure": "a calculated one from the Materials Project"}, "ground_state": {"method": "r²SCAN+rVV10", "program": "dft", "energy_above_hull_meV_per_atom": 0, "magnetic_order": "none"}, "notes_on_the_results": {"notes": ["The electrons' response keeps r²SCAN's own gap, which is about 3.9 eV on its k-mesh, though a mesh can miss the band edges. The cell is clamped, as above its acoustic resonances, so the part that a piezoelectric strain adds is left out.", "The product n³r is largest for about the same light and field as r.", "The ratio of n³r to the clamped permittivity along the field is largest for about the same light and field as r."]}, "run_times": {"this_property": ["r²SCAN DFPT Raman tensors and χ⁽²⁾ with their ground state (12 atoms, 18 k-points, 3×3×3 k-mesh for the density and further k-points of its own for the field's response): 47 s on 16 vCPUs (AMD EPYC).", "r²SCAN+rVV10 finite-difference Γ-point phonons with their ground state (12 atoms, 36 k-points): 54 s on 16 vCPUs (Intel Xeon).", "r²SCAN DFPT permittivity and Born charges with their ground state (12 atoms, 36 k-points, further k-points of its own for the field's response): 11 s on 16 vCPUs (AMD EPYC).", "Together these used 30 vCPU-minutes."]}}